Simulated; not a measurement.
{"formula": "Sc4MgPt5", "space_group": "P4/mmm", "property": "relaxed structure and formation energy", "method": {"name": "r²SCAN", "program": "our DFT code", "known_error": "On alloys and other crystals with few anions or none in our tests, it missed measured formation enthalpies by 0.05 eV per atom and volumes by 1.5% on average. Its competing phases and elements may have used any of our builds. Put on one zero, their energies agreed within 0.13 meV per atom in nine of ten, but about one magnetic run in fifty ended in another state."}, "notes": ["A learned potential took the relaxation's first steps, and DFT finished it. No distortion of lower symmetry was looked for, except any that an order of spins or orbitals brings, so the crystal may be unstable against one.", "The values with spin–orbit coupling rest on a further run, with no atom moved. All the others leave it out. In our tests on six compounds, our DFT code and VASP differed by 0.01 eV per atom on average in the coupling's effect on the formation energy.", "The hull is built from a list of measured and predicted phases of these elements, in the same method. Most of those were relaxed by a learned potential and then loosely by DFT, which in a few left the potential's cell as it was.", "In our tests the cohesive energies of 22 transition metals missed by 0.4 eV per atom on average, and a compound carries its elements' errors in proportion.", "The states at the Fermi level are averaged over about 0.1 eV.", "A label such as Sc1 counts that element's sites, in the structure's order.", "The formation energy is relative to hcp Sc (ferromagnetic in r²SCAN, unlike the real metal; the moments lower that metal by about 40 meV per Sc atom), hcp Mg and fcc Pt.", "Our list of phases has no other structure of this formula, so none was compared."], "structure": {"cell": {"a": 3.271, "c": 16.17}, "sites": [["Sc", "2g", 0, 0, 0.1926], ["Sc", "2g", 0, 0, 0.3973], ["Mg", "1a", 0, 0, 0], ["Pt", "1d", 0.5, 0.5, 0.5], ["Pt", "2h", 0.5, 0.5, 0.0961], ["Pt", "2h", 0.5, 0.5, 0.2952]], "relaxed_in": "r²SCAN", "before_relaxation": {"source": "a calculated one from the Alexandria database", "space_group": "P4/mmm", "cell": {"a": 3.255, "c": 16.586}, "sites": [["Sc", "2g", 0, 0, 0.1924], ["Sc", "2g", 0, 0, 0.3974], ["Mg", "1a", 0, 0, 0], ["Pt", "1d", 0.5, 0.5, 0.5], ["Pt", "2h", 0.5, 0.5, 0.0977], ["Pt", "2h", 0.5, 0.5, 0.2961]]}}, "values": {"formation_energy_eV_per_atom": -1.238, "energy_above_hull_meV_per_atom": 10, "cohesive_energy_eV_per_atom": 5.86, "band_gap_eV": 0.0, "states_at_fermi_level_per_eV_per_atom": 0.46, "unenhanced_sommerfeld_coefficient_mJ_per_K2_per_mol_of_atoms": 1.08, "density_g_per_cm3": 11.32, "volume_Å3_per_atom": 17.3, "magnetic_order": "none", "formation_energy_with_spin_orbit_eV_per_atom": -1.206, "band_gap_with_spin_orbit_eV": 0.0, "states_at_fermi_level_with_spin_orbit_per_eV_per_atom": 0.47, "dimensions_of_bonding": 3, "is_polar": false, "nearest_neighbours_Å": {"Mg–Pt": 2.79, "Sc–Pt": 2.79}, "neighbours": {"Sc1": "8 Pt (4 at 2.79 and 4 at 2.85 Å), 1 Mg at 3.11 Å and 5 Sc (4 at 3.27 and 1 at 3.31 Å)", "Sc2": "8 Pt (4 at 2.84 and 4 at 2.85 Å) and 6 Sc (4 at 3.27, 1 at 3.31 and 1 at 3.32 Å)", "Mg": "8 Pt at 2.79 Å, 2 Sc at 3.11 Å and 4 Mg at 3.27 Å", "Pt1": "8 Sc at 2.85 Å and 6 Pt (4 at 3.27 and 2 at 3.31 Å)", "Pt2": "4 Mg at 2.79 Å, 4 Sc at 2.79 Å and 6 Pt (1 at 3.11, 1 at 3.22 and 4 at 3.27 Å)", "Pt3": "8 Sc (4 at 2.84 and 4 at 2.85 Å) and 6 Pt (1 at 3.22, 4 at 3.27 and 1 at 3.31 Å)"}, "lowest_mixture_of_other_formulas": [{"formula": "ScPt", "space_group": "Cmcm", "share_of_atoms": 0.6, "formation_energy_eV_per_atom": -1.32, "structure_is_from": "OQMD"}, {"formula": "ScMgPt2", "space_group": "P4/mmm", "share_of_atoms": 0.4, "formation_energy_eV_per_atom": -1.14, "structure_is_from": "OQMD"}], "energy_above_that_mixture_meV_per_atom": 10}, "notes_on_the_results": {"notes": ["The ScPt in the mixture lies 15 meV per atom below a measured form, which is in space group Pm-3m (COD 1523662).", "The relaxed crystal is itself among the listed phases, one from OQMD.", "No lower state came from starting with parallel or opposed spins."]}, "run_times": {"relaxation_and_ground_state": ["The learned potential PET-MAD, first guess at the structure, which DFT may not use (10 atoms): 16 s on 4 vCPUs (AMD EPYC).", "Our DFT code, r²SCAN single point, 7 runs (10 atoms): from 9 s (50 k-points, spin-polarised) to 19 s (256 k-points, spin-polarised, light settings) on 4 vCPUs (AMD EPYC), summing to 1.9 min.", "Our DFT code, r²SCAN single point, 4 runs (20 atoms, 128 k-points, spin-polarised, light settings): 13 to 20 s each on 16 vCPUs (AMD EPYC), summing to 60 s.", "Our DFT code, r²SCAN relaxation (10 atoms, 256 k-points, 5 steps): 9 s on 16 vCPUs (AMD EPYC).", "Our DFT code, r²SCAN single point with band energies (10 atoms, 288 k-points, bands at 141 k-points): 9 s on 16 vCPUs (AMD EPYC).", "Our DFT code, r²SCAN single point with density of states (10 atoms, 98 k-points, 784-point k-mesh for the density of states): 16 s on 4 vCPUs (AMD EPYC).", "Our DFT code, r²SCAN+SOC single point with density of states (10 atoms, 98 k-points, 784-point k-mesh for the density of states): 25 s on 16 vCPUs (AMD EPYC).", "Together these used 37 vCPU-minutes."]}}